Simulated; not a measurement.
{"series": "HBr* → Br* + H* on Mo(321)", "what_changes": "the layer that covers the face", "about": "These values are gathered from the members' own records, and the series may have further members that aren't given here. A pair of members is compared in the methods that have both. The methods disagree on it if two put it in opposite orders, each by more than any stated margin, and it's otherwise too close to tell if one is within that margin. Signs are counted likewise. A percentage is null where the mean size is within the margin. Agreement between methods doesn't show that they're right.", "quantities": [{"quantity": "the top above the free molecule, in eV", "methods_and_checks": ["Plane-wave PAW DFT. rev-vdW-DF2 made the structures and vibrations, from starts that learned potentials proposed, and r²SCAN+rVV10, optB88-vdW and RPBE are single points on those structures. optB88-vdW is close kin to rev-vdW-DF2, so their agreement shows little. RPBE has no dispersion, so it binds large fragments too weakly, to the slab and to each other. A star marks what is adsorbed. Energies are electronic, with no zero-point energy unless they say so. PET-MAD ran with D3 dispersion. A covered cell keeps its whole layer, and no barrier to getting through that is counted. Against 15 barriers of small molecules on Ru, Rh, Ir and NiAl, derived from measurements (three are those of functionals that match molecular beams, one of them RPBE), the mean absolute error was 0.41 eV (46% of the mean size) in rev-vdW-DF2, 0.50 (55%) in r²SCAN+rVV10, 0.35 (39%) in optB88-vdW and 0.16 (18%) in RPBE. On average rev-vdW-DF2 put the 7 from the gas 0.56 eV (77%) too low, the 5 splittings on the surface 0.29 eV (31%) too low and the 3 recombinations 0.28 eV (22%) too high. In rev-vdW-DF2, 29 differences between them of over 0.2 eV (0.87 on average) were 58% off, and 86% had the right sign. So rev-vdW-DF2 missed our pass mark (0.2 eV and 25%, with differences under 50% off and 85% right in sign). RPBE met it. Trends between faces are barely tested. No measured case had a halogen, a precursor or a large ligand, or was on Mo or a silicide. That check is of clean faces. Among spectators only two values were checked, water's binding among O on Ru and CO's barrier to burning among O on Rh (with 0.44 of a layer, against the measured 0.5), and the mean absolute error was 0.18 eV (20% of the mean size) in rev-vdW-DF2, 0.33 (37%) in r²SCAN+rVV10, 0.18 (21%) in optB88-vdW and 0.27 (30%) in RPBE. These are too few for a pass."], "members": [{"member": "none", "note": "The saddle's mode hardly changes the reacting Br–H distance, so it's mainly another motion, such as a turn, a slide or an approach to the slab.", "rev-vdW-DF2": -0.49, "r²SCAN+rVV10": -0.61, "optB88-vdW": -0.49, "RPBE": -0.04}, {"member": "Br*, 8 in the cell, or 7.2 a nm²", "note": "The saddle's mode hardly changes the reacting Br–H distance, so it's mainly another motion, such as a turn, a slide or an approach to the slab. Its own record lists doubts.", "rev-vdW-DF2": -0.16, "r²SCAN+rVV10": -0.26, "optB88-vdW": -0.16, "RPBE": 0.62}], "agreement": {"margin": 0.05, "all methods but RPBE": {"on_each_member's_sign": {"agree": 2, "disagree": 0}, "on_each_pair's_order": {"agree": 1, "disagree": 0}}, "all methods": {"on_each_member's_sign": {"agree": 0, "disagree": 1, "too_close_to_tell": 1}, "on_each_pair's_order": {"agree": 1, "disagree": 0}}, "r²SCAN+rVV10 against rev-vdW-DF2": {"on_each_member's_sign": {"agree": 2, "disagree": 0}, "on_each_pair's_order": {"agree": 1, "disagree": 0}, "mean_difference": -0.11, "mean_absolute_difference_as_percent_of_the_mean_size": 33.8, "mean_absolute_difference_in_changes_between_members_as_percent_of_their_mean_size": 6.1}, "optB88-vdW against rev-vdW-DF2": {"on_each_member's_sign": {"agree": 2, "disagree": 0}, "on_each_pair's_order": {"agree": 1, "disagree": 0}, "mean_difference": 0.0, "mean_absolute_difference_as_percent_of_the_mean_size": 0.0, "mean_absolute_difference_in_changes_between_members_as_percent_of_their_mean_size": 0.0}, "RPBE against rev-vdW-DF2": {"on_each_member's_sign": {"agree": 0, "disagree": 1, "too_close_to_tell": 1}, "on_each_pair's_order": {"agree": 1, "disagree": 0}, "mean_difference": 0.615, "mean_absolute_difference_as_percent_of_the_mean_size": 189.2, "mean_absolute_difference_in_changes_between_members_as_percent_of_their_mean_size": 100.0}}}]}